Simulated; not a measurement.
{"formula": "Sc4Ni2Cu", "space_group": "R-3m", "property": "relaxed structure and formation energy", "method": {"name": "r²SCAN", "program": "dft", "known_error": "On alloys and other crystals with few anions or none in our tests, it missed measured formation enthalpies by 0.05 eV per atom and volumes by 1.5% on average. Its competing phases and elements may have used any of our builds. Put on one zero, their energies agreed within 0.13 meV per atom in nine of ten, but about one magnetic run in fifty ended in another state."}, "notes": ["A learned potential took the relaxation's first steps, and DFT finished it. No distortion of lower symmetry was looked for, except any that an order of spins or orbitals brings, so the crystal may be unstable against one.", "The hull is built from a list of measured and predicted phases of these elements, in the same method. Most of those were relaxed by a learned potential and then loosely by DFT, which in a few left the potential's cell as it was.", "In our tests the cohesive energies of 22 transition metals missed by 0.4 eV per atom on average, and a compound carries its elements' errors in proportion.", "The states at the Fermi level are averaged over about 0.1 eV.", "A label such as Sc1 counts that element's sites, in the structure's order.", "The formation energy is relative to hcp Sc (ferromagnetic in r²SCAN, unlike the real metal; the moments lower that metal by about 40 meV per Sc atom), ferromagnetic fcc Ni and fcc Cu.", "Our list of phases has no other structure of this formula, so none was compared."], "structure": {"cell": {"a": 4.478, "c": 21.468}, "sites": [["Sc", "6c", 0, 0, 0.1284], ["Sc", "6c", 0, 0, 0.3794], ["Ni", "6c", 0, 0, 0.2539], ["Cu", "3a", 0, 0, 0]], "relaxed_in": "r²SCAN", "before_relaxation": {"source": "a calculated one from the Alexandria database", "space_group": "R-3m", "cell": {"a": 4.508, "c": 21.63}, "sites": [["Sc", "6c", 0, 0, 0.1283], ["Sc", "6c", 0, 0, 0.3792], ["Ni", "6c", 0, 0, 0.2532], ["Cu", "3a", 0, 0, 0]]}}, "values": {"formation_energy_eV_per_atom": -0.294, "energy_above_hull_meV_per_atom": 61, "cohesive_energy_eV_per_atom": 4.48, "band_gap_eV": 0.0, "states_at_fermi_level_per_eV_per_atom": 0.7, "unenhanced_sommerfeld_coefficient_mJ_per_K2_per_mol_of_atoms": 1.66, "density_g_per_cm3": 4.82, "volume_Å3_per_atom": 17.75, "magnetic_order": "none", "dimensions_of_bonding": 3, "is_polar": false, "nearest_neighbours_Å": {"Sc–Ni": 2.68, "Sc–Cu": 2.76}, "neighbours": {"Sc1": "4 Ni (1 at 2.70 and 3 at 2.79 Å), 1 Cu at 2.76 Å and 6 Sc (3 at 3.06 and 3 at 3.13 Å)", "Sc2": "4 Ni (3 at 2.68 and 1 at 2.69 Å), 3 Cu at 2.77 Å and 6 Sc (3 at 3.13 and 3 at 3.26 Å)", "Ni": "8 Sc at 2.68 to 2.79 Å and 3 Cu at 3.10 Å", "Cu": "8 Sc (2 at 2.76 and 6 at 2.77 Å) and 6 Ni at 3.10 Å"}, "lowest_mixture_of_other_formulas": [{"formula": "Sc3Ni2Cu", "space_group": "P4/mmm", "share_of_atoms": 0.571, "formation_energy_eV_per_atom": -0.402, "structure_is_from": "Alexandria"}, {"formula": "Sc2Ni", "space_group": "Pnma", "share_of_atoms": 0.286, "formation_energy_eV_per_atom": -0.337, "structure_is_by_analogy": true}, {"formula": "Sc2Cu", "space_group": "Pnma", "share_of_atoms": 0.143, "formation_energy_eV_per_atom": -0.205, "structure_is_by_analogy": true}], "energy_above_that_mixture_meV_per_atom": 61}, "notes_on_the_results": {"notes": ["No lower state came from starting with parallel or opposed spins."]}, "run_times": {"relaxation_and_ground_state": ["The learned potential PET-OMat, first guess at the structure, which DFT may not use (7 atoms): 12 s on 4 vCPUs (AMD EPYC).", "r²SCAN single point, 9 runs: from 7 s (7 atoms, 256 k-points, light settings) to 35 s (14 atoms, 128 k-points, spin-polarised, light settings) on 4 vCPUs (AMD EPYC), summing to 2.7 min.", "r²SCAN single point, 2 runs (14 atoms, 128 k-points, spin-polarised, light settings): 15 to 16 s each on 16 vCPUs (AMD EPYC).", "r²SCAN relaxation (7 atoms, 338 k-points, 5 steps): 20 s on 4 vCPUs (AMD EPYC).", "r²SCAN single point with band energies (7 atoms, 392 k-points, bands at 180 k-points): 19 s on 4 vCPUs (AMD EPYC).", "Together these used 23 vCPU-minutes."]}}